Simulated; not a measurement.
{"formula": "HfIrZn", "space_group": "Cmcm", "property": "Mössbauer parameters", "of": {"nucleus": "193Ir"}, "method": {"name": "r²SCAN", "program": "dft", "known_error": "These runs use's own PAW data, which differ from the ground state's."}, "notes": ["Spin–orbit coupling is left out, which can move the gradients at and beside Hf and Ir. In our tests it moved some heavy elements' by next to nothing, and Bi's in Bi₂Se₃ by over half."], "values": {"sites": {"Ir": {"isomer_shift_mm_per_s": 1.51, "quadrupole_splitting_mm_per_s": -0.24, "Vzz_1e21_V_per_m2": -1.48, "asymmetry": 0.48, "Vzz_axis": "along c"}}}, "structure": {"cell": {"a": 4.207, "b": 9.242, "c": 5.162}, "sites": [["Hf", "4c", 0, 0.2849, 0.25], ["Ir", "4c", 0, 0.6004, 0.25], ["Zn", "4a", 0, 0, 0]], "relaxed_in": "r²SCAN", "starting_structure": "a calculated one from the Open Quantum Materials Database"}, "ground_state": {"method": "r²SCAN", "program": "dft", "energy_above_hull_meV_per_atom": 0, "magnetic_order": "none"}, "notes_on_the_results": {"notes": ["The parameters are for atoms at rest. Velocities are for the γ ray of 73 keV. The splitting has the sign of eQVzz, for the ground level's tabulated quadrupole moment Q of +751 mb (Stone, IAEA, INDC(NDS)-0833, 2021).", "At Ir, a coarser mesh of k-points changes the quadrupole splitting by 0.02 mm/s.", "By Löwdin's projections in the DFT code, Ir's d orbitals hold 8.17 electrons, and dxy + dx²−y² − (dxz + dyz)/2 − dz² is +0.03, with z along the axis of Vzz. These counts move charge from anions to cations, so they compare only between sites with like neighbours, and to about 0.03 electron. A positive imbalance makes Vzz more positive, but uneven p orbitals, which aren't counted, often outweigh it.", "The isomer shift is against Ir metal, from the density at the nucleus by a straight line that is fitted to the measured shifts of 7 sites. So few sites make the known error itself unsure, and five of them are complex ions, which we calculated in salts of our own choice."]}, "run_times": {"this_property": ["r²SCAN single point with electric field gradients (6 atoms, 3,840 k-points): 70 s on 4 vCPUs (Intel Xeon).", "r²SCAN single point with electric field gradients on a coarser k-mesh as a check (6 atoms, 1,920 k-points): 26 s on 4 vCPUs (Intel Xeon).", "r²SCAN single point (6 atoms, 960 k-points): 35 s on 4 vCPUs (AMD EPYC).", "Together these used 8.7 vCPU-minutes."]}}